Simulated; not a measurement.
{"formula": "TiVMo3", "space_group": "Cmcm", "property": "orbital make-up of the electronic states", "method": {"name": "r²SCAN, with Löwdin's projections of the states", "program": "our DFT code", "known_error": "In our tests on 61 crystals, our DFT code and VASP agreed within 0.05 eV on a centre and 1 point on a share nine times in ten, but another choice of orbitals often changes a share by 10 to 60% of itself, and typically moves a centre by 0.1 eV, or by 0.3 for an early metal's d and 0.7 for a metal's p."}, "notes": ["Our DFT code projects the states on free atoms' orbitals, made orthogonal by Löwdin's method, and our own script averages over energy, so counts and shares are approximate.", "A shell's centre is the mean energy of the middle 80% of its filled states, over all its element's atoms, and its marks are the means around their 10% and 90% points. Its count includes its share of the bonds, so a formally empty shell has one too.", "Energies are from the Fermi level, and states are counted down to −17 eV. A shell may have gaps between its marks, so its centre is a mean and needn't be a level. Weight in a distant band can pull a mark far out, and the centre too.", "Densities of states are of both spins, and are converged to about 5%, except beside narrow peaks and in dips. Those at the Fermi level are averaged over about 0.1 eV, so beside a steep edge they take in its tail.", "The rest of the states lies in shells that aren't named, such as most elements' outer s, or in no orbital, as between the atoms. Most metals' empty p shells aren't projected on, so their neighbours' counts and shares take in part of that weight."], "values": {"filled_shells": {"Ti 3d": {"electrons_per_atom": 2.9, "centre_eV": -1.49, "lower_mark_eV": -3.5, "upper_mark_eV": -0.2}, "V 3d": {"electrons_per_atom": 3.8, "centre_eV": -1.61, "lower_mark_eV": -3.4, "upper_mark_eV": -0.4}, "Mo 4d": {"electrons_per_atom": 5.3, "centre_eV": -2.16, "lower_mark_eV": -3.8, "upper_mark_eV": -0.6}}, "states_at_the_fermi_level_per_eV_per_atom": 0.9, "mean_states_per_eV_per_atom_in_ranges_from_the_fermi_level": {"−1.5 to 0 eV": 1.3, "−0.3 to 0 eV": 1.17, "0 to 0.3 eV": 0.67, "0 to 1.5 eV": 0.61}, "shares_at_the_fermi_level_percent": {"Mo 4d": 42, "Ti 3d": 26, "V 3d": 15, "the rest": 16}, "states_at_the_fermi_level_per_eV_per_atom_of_its_element": {"Ti 3d": 1.18, "V 3d": 0.69, "Mo 4d": 0.63}}, "structure": {"cell": {"a": 4.359, "b": 15.532, "c": 4.461}, "sites": [["Ti", "4c", 0, 0.0524, 0.25], ["V", "4c", 0, 0.247, 0.25], ["Mo", "4c", 0, 0.4465, 0.25], ["Mo", "4c", 0, 0.6536, 0.25], ["Mo", "4c", 0, 0.8485, 0.25]], "relaxed_in": "r²SCAN", "starting_structure": "a calculated one from the Alexandria database"}, "ground_state": {"method": "r²SCAN", "program": "our DFT code", "energy_above_hull_meV_per_atom": 35, "magnetic_order": "none"}, "notes_on_the_results": {"notes": ["Within 1.5 eV of the Fermi level the density of states, per eV and atom and averaged over about 0.1 eV, is highest (1.48) at −0.70 eV. Within 1.5 eV of the Fermi level it is lowest (0.39) at +0.75 eV."]}, "run_times": {"this_property": ["Our DFT code, r²SCAN single point with density of states (10 atoms, 648 k-points, 3,840-point k-mesh for the density of states): 42 s on 16 vCPUs (AMD EPYC)."]}}